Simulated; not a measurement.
{"formula": "VCoNiZn", "space_group": "F-43m", "property": "Bader charges", "method": {"name": "r²SCAN, with Bader's analysis of the density", "program": "our DFT code", "known_error": "In our tests on over 100 crystals, our DFT code's and VASP's mean charges of an element differed by 0.01 e in the median, and by about 0.3 e at most, in perchlorates, where our DFT code's match a calculation with all the electrons."}, "notes": ["A Bader charge is not an oxidation state: in a salt it's usually smaller, and in an alloy it also counts how the atoms share the space.", "Our own script averages the atoms' charges, and gives any maximum of the density on a bond between two like atoms of a non-metal or metalloid to those atoms.", "Electrons between the atoms, as in an electride, count as an atom's unless the density has a maximum there.", "The remaining notes are on the crystal's structure and ground state.", "r²SCAN puts the magnetic metals Cr, Fe and Co too low in energy beside many of their compounds, so one that has been made can seem unstable, most of all where that element is among its competing phases.", "r²SCAN can give a metal moments that are too large, or that the real one lacks, and can choose the wrong order."], "structure": {"cell": {"a": 5.72}, "sites": [["V", "4a", 0, 0, 0], ["Co", "4c", 0.25, 0.25, 0.25], ["Ni", "4d", 0.75, 0.75, 0.75], ["Zn", "4b", 0.5, 0.5, 0.5]], "relaxed_in": "r²SCAN", "starting_structure": "a calculated one from the Alexandria database"}, "values": {"mean_charges_e": {"V": 1.06, "Co": -0.44, "Ni": -0.64, "Zn": 0.02}, "mean_basin_volumes_Å3": {"V": 9.8, "Co": 12.7, "Ni": 12.9, "Zn": 11.4}}, "ground_state": {"method": "r²SCAN", "program": "our DFT code", "energy_above_hull_meV_per_atom": 25, "magnetic_order": "ferromagnetic"}, "run_times": {"this_property": ["Our DFT code, r²SCAN single point with Bader charges (4 atoms, 5,488 k-points, spin-polarised): 1.7 min on 4 vCPUs (Intel Xeon)."]}}